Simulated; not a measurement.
{"material": "Re on AlSb(001)", "family": "semiconductors under one contact", "design": {"semiconductor": "AlSb", "face": "(001)", "contact": "Re"}, "name": "Re on AlSb(001)", "semiconductor": "AlSb", "semiconductor_face": "(001)", "contact": "Re", "contact_structure": "hcp", "contact_space_group": "P6_3/mmc", "spin": "none, so any magnetic order is left out", "terminating_element": null, "segregated_element": null, "method": "Periodic cells of alternating semiconductor and contact, each with two interfaces and its own orientation of the contact, which takes the strain. The learned potential PET-MAD chose each cell's endings and arrangement. Our DFT code then relaxed all but the semiconductor's middle in r²SCAN (PAW, 480 eV). A barrier joins r²SCAN's Fermi level to the bulk's HSE06 band edges through the electrostatic potential in that middle, with spin–orbit coupling in the valence edge. It and the interface energy are means of the cell's two interfaces. The interface energy is against the bulk semiconductor and the strained contact, whose strain energy is the learned potential's, at the chemical potentials given, which are in the middle of any range that is left free, and against the pure element for any added atoms. That with no reservoir has each cell at the potentials that favour it least, of those that the two crystals allow. A relaxation has settled once its forces are under 0.12 eV/Å and the next step promises under 0.03 eV, or once they are under 0.35 eV/Å and two steps have gained under 0.03 eV.", "check_against_measurements": {"summary": "The calculated electron barriers were compared with 84 published values, for cleanly laid metals and a few silicides on 16 semiconductors, and their difference between two semiconductors under one contact was 0.42 eV off (root mean square), or 0.38 eV without two partly finished cases. Diamond, SiC, GaN and ZnO were then set aside, as their barriers had been 0.6 to 1.2 eV off in separate checks of changing the contact, and on the other eleven it was 0.30 eV off, against 0.58 eV for predicting none, with barriers that were 0.16 eV too low on average, and nearly 0.4 eV on ZnS, ZnTe and CdTe. The difference between two contacts on one III–V crystal was worse than predicting none, and so was that between two nitrides or other such compounds on Si or Ge. On Ge, counting a later comparison, six of the seven contacts that were calculated under 0.35 eV measure 0.49 to 0.60. The ordered alloys, InAs, GaSb, AlSb, AlP, BP, BAs, BeTe, CdSe, the polar faces of CdS, compound contacts on any of these but Si and Ge, hole barriers, interface energies and the effect of changing the face are unchecked.", "properties": {"electron barrier": {"bar": "missed, with an error in a change of 0.42 eV, against a bar of 0.40 and 1.50 for predicting no change, once two partly finished cases are counted", "least_change_taken_as_resolved": "0.45 eV"}}, "failed": {"a barrier's change between two contacts on one III–V crystal": "an error in a change of 0.22 eV, against a bar of 0.40 and 0.17 for predicting no change", "a barrier's change between two nitrides or other such compounds on Si or Ge": "an error in a change of 0.36 eV, against a bar of 0.40 and 0.26 for predicting no change"}}, "notes": ["every interface is clean and at 0 K; the search lets the outer 3 to 4 Å of each crystal mix, which for a reactive metal can take up most or all of the contact, as that may be only 11 Å thick", "the search is short and can miss the lowest arrangement, and the barriers have no image lowering or band bending", "the k-mesh is shifted to leave out the zone's centre, so states at a band's very edge aren't sampled; a negative barrier means that the Fermi level lies in the band, and its size is rough", "VASP supplied the band edges' small steps from the k-mesh to the true extrema, and the spin–orbit shift"], "electron_barrier_eV": 1.01, "hole_barrier_eV": 0.56, "hse06_band_gap_eV": 1.57, "interface_energy_J_per_m2": 1.4, "interface_energy_with_no_reservoir_J_per_m2": 1.45, "values_are": "means over the cells", "cells_without_a_result": 0, "barrier_standard_error_eV": 0.1, "barrier_standard_error_is": "from these cells' scatter", "chemical_potentials_against_the_elements_eV": {"Al": -0.27, "Sb": -0.27, "Re": 0.0}, "cells": [{"contact_face": "(0001)", "contact_strains_percent": [4.3, -1.9], "area_angstrom2": 114.6, "formula": "Al51Re119Sb52", "electron_barrier_eV": 1.03, "hole_barrier_eV": 0.54, "interface_energy_J_per_m2": 1.27, "k_mesh": [4, 2, 1], "largest_force_eV_per_angstrom": 0.078, "relaxation_settled": true, "thickest_mixed_layer_angstrom": 0.0, "contact_atoms": 119, "contact_atoms_over_3.6_angstrom_from_the_semiconductors": 85, "structure_from_the_learned_potential": {"lattice_angstrom": [[4.37, 8.74, 0.0], [-8.74, 8.74, 0.0], [0.554, 3.487, 40.809]], "species": ["Re", "Re", "Re", "Re", "Re", "Re", "Re", "Re", "Re", "Re", "Re", "Re", "Re", "Re", "Re", "Re", "Re", "Re", "Re", "Re", "Re", "Re", "Re", "Re", "Re", "Re", "Re", "Re", "Re", "Re", "Re", "Re", "Re", "Re", "Al", "Al", "Al", "Al", "Al", "Al", "Al", "Sb", "Sb", "Sb", "Sb", "Al", "Sb", "Sb", "Sb", "Sb", "Sb", "Sb", "Al", "Al", "Al", "Al", "Al", "Al", "Sb", "Sb", "Sb", "Sb", "Sb", "Sb", "Al", "Al", "Al", "Al", "Al", "Al", "Sb", "Sb", "Sb", "Sb", "Sb", "Sb", "Al", "Al", "Al", "Al", "Al", "Al", "Sb", "Sb", "Sb", "Sb", "Sb", "Sb", "Al", "Al", "Al", "Al", "Al", "Al", "Sb", "Sb", "Sb", "Sb", "Sb", "Sb", "Al", "Al", "Al", "Al", "Al", "Al", "Sb", "Sb", "Sb", "Sb", "Sb", "Sb", "Al", "Al", "Al", "Al", "Al", "Al", "Sb", "Sb", "Sb", "Sb", "Sb", "Sb", "Sb", "Sb", "Sb", "Sb", "Sb", "Sb", "Al", "Al", "Al", "Al", "Al", "Al", "Al", "Re", "Re", "Re", "Re", "Re", "Re", "Re", "Re", "Re", "Re", "Re", "Re", "Re", "Re", "Re", "Re", "Re", "Re", "Re", "Re", "Re", "Re", "Re", "Re", "Re", "Re", "Re", "Re", "Re", "Re", "Re", "Re", "Re", "Re", "Re", "Re", "Re", "Re", "Re", "Re", "Re", "Re", "Re", "Re", "Re", "Re", "Re", "Re", "Re", "Re", "Re", "Re", "Re", "Re", "Re", "Re", "Re", "Re", "Re", "Re", "Re", "Re", "Re", "Re", "Re", "Re", "Re", "Re", "Re", "Re", "Re", "Re", "Re", "Re", "Re", "Re", "Re", "Re", "Re", "Re", "Re", "Re", "Re", "Re", "Re"], "cartesian_positions_angstrom": [[3.821, 8.867, -16.68], [2.014, 6.803, -16.652], [-4.664, 10.426, -16.639], [-2.616, 5.302, -16.647], [0.239, 4.773, -16.642], [-0.033, 11.962, -16.631], [-5.685, 12.987, -16.622], [-1.58, 2.701, -16.641], [-0.807, 7.322, -16.635], [-6.461, 8.364, -16.627], [-7.505, 10.946, -16.629], [-1.836, 9.916, -16.621], [0.996, 9.408, -16.628], [-2.88, 12.485, -16.587], [-3.627, 7.859, -16.598], [-5.454, 5.803, -16.592], [-3.894, 15.047, -16.566], [2.282, 8.355, -14.581], [-1.283, 4.274, -14.57], [-0.536, 8.947, -14.559], [-4.147, 4.793, -14.52], [-6.224, 9.996, -14.517], [-3.38, 9.497, -14.505], [-0.295, 1.687, -14.51], [-3.656, 16.675, -14.484], [-5.16, 7.415, -14.472], [-1.537, 11.487, -14.445], [0.498, 6.353, -14.432], [1.47, 3.778, -14.438], [-4.431, 12.034, -14.414], [-5.472, 14.561, -14.421], [1.238, 10.988, -14.435], [-2.606, 14.03, -14.404], [-2.324, 6.875, -14.389], [-2.504, 5.092, -12.462], [-6.485, 8.504, -12.413], [2.562, 9.808, -12.421], [-0.722, 7.498, -12.394], [-3.503, 8.102, -12.369], [-3.122, 11.196, -12.332], [-5.922, 11.497, -12.269], [-0.165, 3.264, -12.238], [-4.02, 15.146, -12.198], [-5.302, 5.689, -12.185], [-0.285, 10.4, -12.19], [1.838, 6.472, -12.152], [2.203, 4.508, -10.194], [2.262, 8.488, -10.14], [-2.312, 12.696, -10.068], [-6.451, 9.395, -9.977], [-2.206, 7.916, -9.914], [-2.26, 4.989, -9.818], [-8.672, 8.774, -8.588], [0.086, 8.665, -8.553], [0.074, 4.395, -8.543], [-4.424, 13.174, -8.532], [-0.146, 13.036, -8.503], [-4.405, 8.714, -8.445], [-0.028, 2.2, -6.994], [0.032, 6.537, -6.932], [0.012, 10.857, -6.99], [-4.435, 6.499, -6.93], [-4.346, 10.962, -6.963], [-4.342, 15.343, -6.978], [-6.555, 6.555, -5.408], [-6.555, 10.925, -5.408], [2.185, 6.555, -5.408], [-2.185, 2.185, -5.408], [-2.185, 6.555, -5.408], [-2.185, 10.925, -5.408], [-6.555, 8.74, -3.863], [2.185, 4.37, -3.863], [2.185, 8.74, -3.863], [-2.185, 4.37, -3.863], [-2.185, 8.74, -3.863], [-2.185, 13.11, -3.863], [-4.37, 4.37, -2.318], [-4.37, 8.74, -2.318], [-4.37, 13.11, -2.318], [0.0, 0.0, -2.318], [0.0, 4.37, -2.318], [0.0, 8.74, -2.318], [-4.37, 6.555, -0.772], [-4.37, 10.925, -0.772], [-4.37, 15.295, -0.772], [0.0, 2.185, -0.772], [0.0, 6.555, -0.772], [0.0, 10.925, -0.772], [-2.185, 2.185, 0.772], [-2.185, 6.555, 0.772], [-2.185, 10.925, 0.772], [-6.555, 6.555, 0.772], [-6.555, 10.925, 0.772], [2.185, 6.555, 0.772], [-2.185, 4.37, 2.318], [-2.185, 8.74, 2.318], [-2.185, 13.11, 2.318], [-6.555, 8.74, 2.318], [2.185, 4.37, 2.318], [2.185, 8.74, 2.318], [0.0, 0.0, 3.863], [0.0, 4.37, 3.863], [0.0, 8.74, 3.863], [-4.37, 4.37, 3.863], [-4.37, 8.74, 3.863], [-4.37, 13.11, 3.863], [0.0, 2.185, 5.408], [0.0, 6.555, 5.408], [0.0, 10.925, 5.408], [-4.37, 6.555, 5.408], [-4.37, 10.925, 5.408], [-4.37, 15.295, 5.408], [-6.499, 6.614, 6.988], [-6.578, 10.921, 7.006], [2.151, 6.417, 7.022], [-2.237, 2.155, 6.947], [-2.177, 6.573, 6.938], [-2.13, 11.016, 6.974], [-2.83, 4.38, 8.341], [-1.512, 8.772, 8.347], [1.51, 8.686, 8.379], [-1.484, 13.223, 8.477], [1.664, 4.239, 8.545], [-6.498, 8.77, 8.639], [-0.253, 2.364, 10.816], [-3.27, 11.486, 10.81], [-4.047, 6.628, 10.823], [-5.408, 14.938, 10.839], [-0.039, 10.842, 10.899], [-0.509, 6.291, 10.935], [-6.179, 12.149, 11.008], [-2.034, 8.688, 10.985], [-7.805, 8.387, 11.013], [-2.514, 4.131, 11.004], [-5.156, 9.278, 11.021], [-2.359, 14.235, 11.027], [2.11, 8.833, 11.021], [-1.814, 10.349, 13.022], [-0.521, 0.599, 13.04], [-2.546, 5.724, 13.033], [-3.817, 15.453, 13.07], [-3.644, 8.302, 13.083], [-4.709, 10.887, 13.108], [2.057, 7.244, 13.125], [1.251, 2.648, 13.143], [0.032, 12.425, 13.159], [-5.664, 13.479, 13.183], [-2.828, 12.884, 13.184], [-5.4, 6.218, 13.18], [-0.753, 7.81, 13.198], [1.036, 9.814, 13.204], [-6.461, 8.805, 13.212], [-1.497, 3.123, 13.212], [0.301, 5.189, 13.25], [3.616, 7.739, 15.231], [-2.085, 8.786, 15.257], [-3.838, 6.715, 15.252], [-0.281, 10.831, 15.262], [-1.041, 6.208, 15.274], [-3.092, 11.324, 15.268], [-2.825, 4.157, 15.278], [-7.74, 9.8, 15.286], [-4.1, 13.916, 15.284], [2.594, 10.292, 15.29], [-1.285, 13.382, 15.284], [-4.875, 9.281, 15.283], [1.809, 5.696, 15.311], [0.004, 3.617, 15.324], [-5.916, 11.853, 15.319], [-6.686, 7.216, 15.316], [0.778, 8.243, 15.319], [-0.785, 7.77, 17.517], [-1.802, 10.329, 17.533], [-2.828, 12.897, 17.52], [-4.616, 10.841, 17.532], [-5.643, 13.413, 17.539], [2.081, 7.254, 17.545], [1.027, 9.827, 17.522], [0.005, 12.382, 17.523], [-5.386, 6.216, 17.521], [-3.86, 15.475, 17.539], [-0.506, 0.553, 17.54], [-1.548, 3.132, 17.532], [-2.576, 5.708, 17.544], [-3.598, 8.27, 17.522], [-6.42, 8.793, 17.514], [1.292, 2.614, 17.549], [0.257, 5.198, 17.534], [-1.028, 6.198, 19.73], [-2.061, 8.763, 19.738], [-3.086, 11.337, 19.734], [-4.886, 9.278, 19.74], [-5.905, 11.848, 19.743], [1.805, 5.678, 19.726], [0.768, 8.249, 19.718], [-0.258, 10.822, 19.732], [-1.284, 13.392, 19.731], [-4.105, 13.906, 19.743], [3.606, 7.735, 19.752], [2.577, 10.3, 19.733], [-2.831, 4.135, 19.729], [-3.861, 6.712, 19.741], [-6.678, 7.224, 19.727], [-7.704, 9.786, 19.737], [0.002, 3.62, 19.738], [-0.765, 7.764, 21.953], [-1.799, 10.339, 21.927], [-2.824, 12.899, 21.947], [-4.615, 10.84, 21.952], [-5.653, 13.417, 21.943], [2.064, 7.246, 21.937], [1.031, 9.816, 21.926], [0.003, 12.388, 21.95], [-5.404, 6.223, 21.944], [-3.844, 15.474, 21.95], [-0.497, 0.56, 21.956], [-1.544, 3.132, 21.932], [-2.569, 5.709, 21.914], [-3.603, 8.277, 21.956], [-6.424, 8.785, 21.964], [1.3, 2.606, 21.942], [0.264, 5.193, 21.923]]}, "structure_relaxed_in_r2scan": {"lattice_angstrom": [[4.37, 8.74, 0.0], [-8.74, 8.74, 0.0], [0.559, 3.447, 40.805]], "species": ["Re", "Re", "Re", "Re", "Re", "Re", "Re", "Re", "Re", "Re", "Re", "Re", "Re", "Re", "Re", "Re", "Re", "Re", "Re", "Re", "Re", "Re", "Re", "Re", "Re", "Re", "Re", "Re", "Re", "Re", "Re", "Re", "Re", "Re", "Al", "Al", "Al", "Al", "Al", "Al", "Al", "Sb", "Sb", "Sb", "Sb", "Al", "Sb", "Sb", "Sb", "Sb", "Sb", "Sb", "Al", "Al", "Al", "Al", "Al", "Al", "Sb", "Sb", "Sb", "Sb", "Sb", "Sb", "Al", "Al", "Al", "Al", "Al", "Al", "Sb", "Sb", "Sb", "Sb", "Sb", "Sb", "Al", "Al", "Al", "Al", "Al", "Al", "Sb", "Sb", "Sb", "Sb", "Sb", "Sb", "Al", "Al", "Al", "Al", "Al", "Al", "Sb", "Sb", "Sb", "Sb", "Sb", "Sb", "Al", "Al", "Al", "Al", "Al", "Al", "Sb", "Sb", "Sb", "Sb", "Sb", "Sb", "Al", "Al", "Al", "Al", "Al", "Al", "Sb", "Sb", "Sb", "Sb", "Sb", "Sb", "Sb", "Sb", "Sb", "Sb", "Sb", "Sb", "Al", "Al", "Al", "Al", "Al", "Al", "Al", "Re", "Re", "Re", "Re", "Re", "Re", "Re", "Re", "Re", "Re", "Re", "Re", "Re", "Re", "Re", "Re", "Re", "Re", "Re", "Re", "Re", "Re", "Re", "Re", "Re", "Re", "Re", "Re", "Re", "Re", "Re", "Re", "Re", "Re", "Re", "Re", "Re", "Re", "Re", "Re", "Re", "Re", "Re", "Re", "Re", "Re", "Re", "Re", "Re", "Re", "Re", "Re", "Re", "Re", "Re", "Re", "Re", "Re", "Re", "Re", "Re", "Re", "Re", "Re", "Re", "Re", "Re", "Re", "Re", "Re", "Re", "Re", "Re", "Re", "Re", "Re", "Re", "Re", "Re", "Re", "Re", "Re", "Re", "Re", "Re"], "cartesian_positions_angstrom": [[3.808, 8.881, -16.639], [1.999, 6.811, -16.606], [-4.666, 10.438, -16.608], [-2.617, 5.306, -16.652], [0.234, 4.785, -16.63], [-0.038, 11.981, -16.61], [-5.671, 12.992, -16.628], [-1.578, 2.71, -16.637], [-0.824, 7.345, -16.606], [-6.463, 8.374, -16.607], [-7.497, 10.96, -16.604], [-1.835, 9.937, -16.614], [1.0, 9.422, -16.614], [-2.871, 12.505, -16.584], [-3.627, 7.871, -16.58], [-5.456, 5.812, -16.601], [-3.906, 15.061, -16.569], [2.272, 8.383, -14.55], [-1.308, 4.304, -14.579], [-0.539, 8.965, -14.559], [-4.157, 4.825, -14.534], [-6.215, 9.995, -14.5], [-3.367, 9.496, -14.505], [-0.309, 1.725, -14.521], [-3.658, 16.7, -14.494], [-5.176, 7.442, -14.483], [-1.55, 11.512, -14.452], [0.487, 6.387, -14.441], [1.467, 3.791, -14.459], [-4.418, 12.053, -14.431], [-5.484, 14.588, -14.452], [1.24, 10.995, -14.458], [-2.603, 14.073, -14.441], [-2.349, 6.878, -14.437], [-2.52, 5.108, -12.452], [-6.513, 8.555, -12.388], [2.588, 9.933, -12.402], [-0.742, 7.508, -12.402], [-3.514, 8.09, -12.376], [-3.124, 11.154, -12.34], [-5.94, 11.565, -12.316], [-0.146, 3.372, -12.259], [-4.039, 15.158, -12.211], [-5.362, 5.612, -12.174], [-0.27, 10.448, -12.195], [1.82, 6.333, -12.136], [2.232, 4.457, -10.139], [2.253, 8.467, -10.217], [-2.288, 12.563, -10.021], [-6.47, 9.356, -9.928], [-2.204, 7.95, -9.889], [-2.255, 5.034, -9.789], [-8.702, 8.745, -8.595], [0.117, 8.658, -8.564], [0.071, 4.377, -8.529], [-4.383, 13.178, -8.507], [-0.127, 13.031, -8.48], [-4.416, 8.706, -8.418], [-0.034, 2.175, -6.992], [0.039, 6.534, -6.934], [0.017, 10.841, -6.98], [-4.428, 6.492, -6.922], [-4.346, 10.949, -6.947], [-4.351, 15.342, -6.961], [-6.555, 6.555, -5.408], [-6.555, 10.925, -5.408], [2.185, 6.555, -5.408], [-2.185, 2.185, -5.408], [-2.185, 6.555, -5.408], [-2.185, 10.925, -5.408], [-6.555, 8.74, -3.863], [2.185, 4.37, -3.863], [2.185, 8.74, -3.863], [-2.185, 4.37, -3.863], [-2.185, 8.74, -3.863], [-2.185, 13.11, -3.863], [-4.37, 4.37, -2.318], [-4.37, 8.74, -2.318], [-4.37, 13.11, -2.318], [0.0, 0.0, -2.318], [0.0, 4.37, -2.318], [0.0, 8.74, -2.318], [-4.37, 6.555, -0.772], [-4.37, 10.925, -0.772], [-4.37, 15.295, -0.772], [0.0, 2.185, -0.772], [0.0, 6.555, -0.772], [0.0, 10.925, -0.772], [-2.185, 2.185, 0.772], [-2.185, 6.555, 0.772], [-2.185, 10.925, 0.772], [-6.555, 6.555, 0.772], [-6.555, 10.925, 0.772], [2.185, 6.555, 0.772], [-2.185, 4.37, 2.318], [-2.185, 8.74, 2.318], [-2.185, 13.11, 2.318], [-6.555, 8.74, 2.318], [2.185, 4.37, 2.318], [2.185, 8.74, 2.318], [0.0, 0.0, 3.863], [0.0, 4.37, 3.863], [0.0, 8.74, 3.863], [-4.37, 4.37, 3.863], [-4.37, 8.74, 3.863], [-4.37, 13.11, 3.863], [0.0, 2.185, 5.408], [0.0, 6.555, 5.408], [0.0, 10.925, 5.408], [-4.37, 6.555, 5.408], [-4.37, 10.925, 5.408], [-4.37, 15.295, 5.408], [-6.508, 6.63, 6.971], [-6.578, 10.904, 7.002], [2.16, 6.396, 7.019], [-2.235, 2.141, 6.945], [-2.178, 6.57, 6.931], [-2.132, 11.013, 6.972], [-2.853, 4.373, 8.338], [-1.506, 8.772, 8.351], [1.491, 8.662, 8.38], [-1.47, 13.231, 8.431], [1.639, 4.227, 8.514], [-6.502, 8.759, 8.648], [-0.285, 2.318, 10.842], [-3.312, 11.447, 10.822], [-4.022, 6.675, 10.832], [-5.371, 14.944, 10.854], [-0.036, 10.861, 10.912], [-0.477, 6.277, 10.934], [-6.269, 12.196, 10.999], [-1.998, 8.693, 11.005], [-7.773, 8.389, 11.063], [-2.496, 4.169, 11.006], [-5.182, 9.29, 11.052], [-2.259, 14.158, 11.046], [2.053, 8.794, 11.058], [-1.81, 10.339, 13.058], [-0.521, 0.572, 13.11], [-2.549, 5.72, 13.076], [-3.813, 15.442, 13.117], [-3.619, 8.297, 13.16], [-4.692, 10.875, 13.17], [2.072, 7.222, 13.164], [1.241, 2.634, 13.173], [0.036, 12.419, 13.18], [-5.661, 13.459, 13.205], [-2.832, 12.876, 13.201], [-5.391, 6.223, 13.198], [-0.738, 7.791, 13.224], [1.038, 9.821, 13.223], [-6.442, 8.798, 13.229], [-1.509, 3.126, 13.238], [0.291, 5.174, 13.233], [3.616, 7.711, 15.238], [-2.061, 8.768, 15.281], [-3.833, 6.695, 15.257], [-0.275, 10.818, 15.262], [-1.038, 6.184, 15.275], [-3.083, 11.321, 15.272], [-2.815, 4.13, 15.299], [-7.731, 9.767, 15.294], [-4.104, 13.887, 15.298], [2.587, 10.271, 15.297], [-1.284, 13.372, 15.296], [-4.877, 9.253, 15.301], [1.808, 5.658, 15.316], [0.012, 3.591, 15.335], [-5.907, 11.825, 15.316], [-6.681, 7.196, 15.321], [0.796, 8.217, 15.328], [-0.776, 7.814, 17.539], [-1.802, 10.369, 17.562], [-2.826, 12.942, 17.537], [-4.617, 10.888, 17.554], [-5.648, 13.455, 17.559], [2.082, 7.298, 17.568], [1.03, 9.871, 17.545], [0.004, 12.427, 17.538], [-5.392, 6.252, 17.543], [-3.86, 15.514, 17.565], [-0.504, 0.593, 17.567], [-1.542, 3.18, 17.56], [-2.572, 5.753, 17.559], [-3.602, 8.311, 17.544], [-6.421, 8.834, 17.546], [1.295, 2.659, 17.58], [0.255, 5.238, 17.546], [-1.031, 6.179, 19.734], [-2.061, 8.745, 19.738], [-3.082, 11.32, 19.743], [-4.886, 9.269, 19.748], [-5.91, 11.829, 19.764], [1.803, 5.659, 19.733], [0.768, 8.232, 19.721], [-0.254, 10.806, 19.74], [-1.288, 13.378, 19.747], [-4.11, 13.89, 19.749], [3.605, 7.711, 19.774], [2.577, 10.284, 19.739], [-2.839, 4.116, 19.745], [-3.861, 6.695, 19.742], [-6.679, 7.208, 19.735], [-7.709, 9.77, 19.741], [-0.004, 3.604, 19.756], [-0.767, 7.8, 21.946], [-1.799, 10.371, 21.923], [-2.83, 12.934, 21.943], [-4.614, 10.876, 21.951], [-5.652, 13.454, 21.938], [2.062, 7.281, 21.939], [1.027, 9.852, 21.927], [-0.009, 12.417, 21.943], [-5.402, 6.256, 21.937], [-3.845, 15.51, 21.955], [-0.507, 0.605, 21.959], [-1.551, 3.17, 21.934], [-2.575, 5.74, 21.911], [-3.601, 8.31, 21.946], [-6.428, 8.827, 21.962], [1.296, 2.651, 21.938], [0.262, 5.229, 21.925]]}}, {"contact_face": "(10-10)", "contact_strains_percent": [5.6, -2.0], "area_angstrom2": 76.4, "formula": "Al35Re72Sb35", "electron_barrier_eV": 0.83, "hole_barrier_eV": 0.74, "interface_energy_J_per_m2": 1.37, "rough_electron_barriers_at_the_semiconductors_upper_and_lower_faces_from_the_field_in_its_middle_eV": [0.89, 0.77], "k_mesh": [4, 4, 1], "largest_force_eV_per_angstrom": 0.098, "relaxation_settled": true, "thickest_mixed_layer_angstrom": 0.0, "contact_atoms": 72, "contact_atoms_over_3.6_angstrom_from_the_semiconductors": 48, "structure_from_the_learned_potential": {"lattice_angstrom": [[8.74, 0.0, 0.0], [0.0, 8.74, 0.0], [-4.196, -3.73, 39.718]], "species": ["Re", "Re", "Re", "Re", "Re", "Re", "Re", "Re", "Re", "Re", "Re", "Re", "Re", "Re", "Re", "Re", "Re", "Re", "Re", "Re", "Re", "Re", "Re", "Re", "Al", "Al", "Sb", "Al", "Al", "Al", "Sb", "Sb", "Al", "Sb", "Sb", "Sb", "Sb", "Al", "Al", "Al", "Al", "Sb", "Sb", "Sb", "Sb", "Al", "Al", "Al", "Al", "Sb", "Sb", "Sb", "Sb", "Al", "Al", "Al", "Al", "Sb", "Sb", "Sb", "Sb", "Al", "Al", "Al", "Al", "Sb", "Sb", "Sb", "Sb", "Al", "Al", "Al", "Al", "Sb", "Sb", "Sb", "Sb", "Al", "Al", "Al", "Al", "Sb", "Sb", "Sb", "Sb", "Sb", "Sb", "Al", "Al", "Al", "Al", "Sb", "Sb", "Al", "Re", "Re", "Re", "Re", "Re", "Re", "Re", "Re", "Re", "Re", "Re", "Re", "Re", "Re", "Re", "Re", "Re", "Re", "Re", "Re", "Re", "Re", "Re", "Re", "Re", "Re", "Re", "Re", "Re", "Re", "Re", "Re", "Re", "Re", "Re", "Re", "Re", "Re", "Re", "Re", "Re", "Re", "Re", "Re", "Re", "Re", "Re", "Re"], "cartesian_positions_angstrom": [[0.533, 8.102, -17.298], [6.348, 8.098, -17.29], [3.458, 8.104, -17.291], [0.548, 3.725, -17.243], [3.457, 3.724, -17.24], [6.376, 3.73, -17.233], [7.841, 5.9, -16.558], [4.895, 5.889, -16.558], [2.005, 5.92, -16.548], [1.996, 1.539, -16.543], [4.91, 1.576, -16.526], [7.831, 1.56, -16.519], [7.806, 8.128, -15.003], [4.872, 8.137, -14.988], [1.96, 8.109, -14.984], [2.019, 3.713, -14.934], [7.829, 3.698, -14.889], [4.915, 3.716, -14.885], [6.371, 5.968, -14.313], [0.552, 5.885, -14.286], [3.458, 5.939, -14.253], [3.435, 1.515, -14.19], [0.584, 1.537, -14.189], [6.376, 1.505, -14.174], [6.278, 8.059, -12.73], [3.356, 8.016, -12.697], [0.368, 7.987, -12.563], [7.762, 5.085, -12.398], [4.975, 5.202, -12.35], [2.029, 5.314, -12.301], [4.849, 2.53, -12.144], [7.916, 2.462, -12.079], [2.064, 1.975, -11.96], [2.354, 8.669, -10.155], [2.084, 4.082, -10.038], [6.531, 8.207, -9.992], [6.498, 5.325, -9.913], [0.102, 8.647, -8.617], [4.289, 4.456, -8.524], [8.678, 4.398, -8.477], [4.391, 8.755, -8.468], [4.331, 6.588, -6.91], [4.408, 2.24, -6.992], [0.035, 6.564, -6.928], [-0.03, 2.125, -7.036], [6.555, 2.185, -5.408], [6.555, 6.555, -5.408], [2.185, 2.185, -5.408], [2.185, 6.555, -5.408], [6.555, 4.37, -3.863], [6.555, 0.0, -3.863], [2.185, 4.37, -3.863], [2.185, 0.0, -3.863], [0.0, 0.0, -2.318], [0.0, 4.37, -2.318], [4.37, 0.0, -2.318], [4.37, 4.37, -2.318], [0.0, 2.185, -0.772], [0.0, 6.555, -0.772], [4.37, 2.185, -0.772], [4.37, 6.555, -0.772], [2.185, 6.555, 0.772], [2.185, 2.185, 0.772], [6.555, 6.555, 0.772], [6.555, 2.185, 0.772], [2.185, 0.0, 2.318], [2.185, 4.37, 2.318], [6.555, 0.0, 2.318], [6.555, 4.37, 2.318], [4.37, 4.37, 3.863], [4.37, 0.0, 3.863], [0.0, 4.37, 3.863], [0.0, 0.0, 3.863], [4.37, 6.555, 5.408], [4.37, 2.185, 5.408], [0.0, 6.555, 5.408], [0.0, 2.185, 5.408], [6.554, 2.183, 6.987], [6.554, 6.552, 6.91], [2.184, 2.184, 7.058], [2.184, 6.554, 6.998], [7.092, 8.684, 8.419], [6.019, 4.422, 8.423], [3.045, 4.411, 8.479], [1.33, 8.698, 8.486], [3.687, 7.72, 10.976], [0.656, 5.381, 10.974], [6.645, 7.87, 11.063], [0.774, 8.076, 11.089], [3.571, 5.026, 11.09], [6.439, 5.239, 11.068], [8.112, 2.178, 11.263], [4.962, 2.181, 11.261], [2.169, 2.175, 11.58], [7.982, 4.332, 13.035], [5.096, 0.026, 13.039], [8.002, 0.034, 13.048], [5.078, 4.324, 13.045], [2.129, 4.344, 13.072], [2.209, 0.012, 13.077], [6.539, 6.551, 13.707], [0.709, 6.561, 13.731], [3.631, 6.537, 13.731], [6.541, 2.177, 13.783], [3.644, 2.176, 13.817], [0.697, 2.178, 13.818], [6.539, 8.724, 15.348], [6.537, 4.378, 15.343], [0.695, 4.382, 15.354], [0.715, 8.718, 15.364], [3.641, 8.719, 15.36], [3.618, 4.382, 15.358], [2.17, 6.55, 16.059], [7.986, 6.553, 16.062], [5.095, 6.546, 16.061], [5.086, 2.184, 16.105], [7.993, 2.176, 16.105], [2.17, 2.179, 16.123], [5.081, 4.372, 17.714], [5.083, 8.735, 17.72], [2.165, 4.374, 17.713], [2.17, 8.733, 17.724], [7.992, 4.372, 17.711], [7.995, 8.736, 17.723], [3.626, 6.555, 18.456], [3.627, 2.182, 18.47], [0.712, 6.556, 18.455], [0.712, 2.181, 18.47], [6.539, 6.554, 18.457], [6.539, 2.182, 18.469], [3.62, 4.372, 20.061], [3.625, 8.738, 20.083], [0.709, 4.374, 20.062], [0.714, 8.736, 20.081], [6.536, 4.372, 20.06], [6.541, 8.738, 20.078], [2.169, 6.56, 20.823], [2.167, 2.183, 20.82], [7.999, 6.561, 20.815], [7.998, 2.182, 20.813], [5.08, 6.564, 20.815], [5.084, 2.177, 20.814]]}, "structure_relaxed_in_r2scan": {"lattice_angstrom": [[8.74, 0.0, 0.0], [0.0, 8.74, 0.0], [-4.2, -3.721, 39.671]], "species": ["Re", "Re", "Re", "Re", "Re", "Re", "Re", "Re", "Re", "Re", "Re", "Re", "Re", "Re", "Re", "Re", "Re", "Re", "Re", "Re", "Re", "Re", "Re", "Re", "Al", "Al", "Sb", "Al", "Al", "Al", "Sb", "Sb", "Al", "Sb", "Sb", "Sb", "Sb", "Al", "Al", "Al", "Al", "Sb", "Sb", "Sb", "Sb", "Al", "Al", "Al", "Al", "Sb", "Sb", "Sb", "Sb", "Al", "Al", "Al", "Al", "Sb", "Sb", "Sb", "Sb", "Al", "Al", "Al", "Al", "Sb", "Sb", "Sb", "Sb", "Al", "Al", "Al", "Al", "Sb", "Sb", "Sb", "Sb", "Al", "Al", "Al", "Al", "Sb", "Sb", "Sb", "Sb", "Sb", "Sb", "Al", "Al", "Al", "Al", "Sb", "Sb", "Al", "Re", "Re", "Re", "Re", "Re", "Re", "Re", "Re", "Re", "Re", "Re", "Re", "Re", "Re", "Re", "Re", "Re", "Re", "Re", "Re", "Re", "Re", "Re", "Re", "Re", "Re", "Re", "Re", "Re", "Re", "Re", "Re", "Re", "Re", "Re", "Re", "Re", "Re", "Re", "Re", "Re", "Re", "Re", "Re", "Re", "Re", "Re", "Re"], "cartesian_positions_angstrom": [[0.535, 8.073, -17.293], [6.355, 8.063, -17.272], [3.458, 8.081, -17.284], [0.567, 3.708, -17.229], [3.465, 3.704, -17.214], [6.386, 3.721, -17.219], [7.846, 5.845, -16.582], [4.901, 5.844, -16.586], [2.011, 5.898, -16.574], [2.011, 1.514, -16.528], [4.923, 1.557, -16.519], [7.826, 1.544, -16.519], [7.792, 8.14, -14.992], [4.84, 8.158, -14.974], [1.932, 8.114, -14.975], [2.03, 3.722, -14.94], [7.856, 3.68, -14.9], [4.934, 3.691, -14.876], [6.372, 5.98, -14.382], [0.548, 5.91, -14.32], [3.457, 5.951, -14.306], [3.447, 1.531, -14.202], [0.582, 1.532, -14.215], [6.378, 1.484, -14.188], [6.269, 8.02, -12.734], [3.337, 8.021, -12.716], [0.36, 7.976, -12.57], [7.738, 5.078, -12.449], [4.985, 5.17, -12.429], [2.041, 5.382, -12.313], [4.86, 2.498, -12.092], [7.938, 2.443, -12.064], [2.068, 1.958, -11.955], [2.335, 8.686, -10.128], [2.094, 4.115, -10.053], [6.518, 8.188, -9.986], [6.52, 5.292, -9.922], [0.084, 8.658, -8.623], [4.286, 4.47, -8.539], [8.703, 4.411, -8.478], [4.389, 8.77, -8.459], [4.336, 6.592, -6.91], [4.403, 2.259, -6.988], [0.027, 6.577, -6.924], [-0.03, 2.136, -7.032], [6.555, 2.185, -5.408], [6.555, 6.555, -5.408], [2.185, 2.185, -5.408], [2.185, 6.555, -5.408], [6.555, 4.37, -3.863], [6.555, 0.0, -3.863], [2.185, 4.37, -3.863], [2.185, 0.0, -3.863], [0.0, 0.0, -2.318], [0.0, 4.37, -2.318], [4.37, 0.0, -2.318], [4.37, 4.37, -2.318], [0.0, 2.185, -0.772], [0.0, 6.555, -0.772], [4.37, 2.185, -0.772], [4.37, 6.555, -0.772], [2.185, 6.555, 0.772], [2.185, 2.185, 0.772], [6.555, 6.555, 0.772], [6.555, 2.185, 0.772], [2.185, 0.0, 2.318], [2.185, 4.37, 2.318], [6.555, 0.0, 2.318], [6.555, 4.37, 2.318], [4.37, 4.37, 3.863], [4.37, 0.0, 3.863], [0.0, 4.37, 3.863], [0.0, 0.0, 3.863], [4.37, 6.555, 5.408], [4.37, 2.185, 5.408], [0.0, 6.555, 5.408], [0.0, 2.185, 5.408], [6.554, 2.184, 6.975], [6.554, 6.554, 6.913], [2.184, 2.186, 7.048], [2.185, 6.557, 7.014], [7.073, 8.697, 8.427], [6.03, 4.41, 8.427], [3.08, 4.399, 8.477], [1.285, 8.714, 8.482], [3.697, 7.639, 11.083], [0.652, 5.47, 11.081], [6.644, 7.892, 11.103], [0.815, 8.178, 11.117], [3.538, 4.933, 11.113], [6.447, 5.217, 11.102], [8.113, 2.208, 11.314], [4.975, 2.157, 11.315], [2.173, 2.177, 11.586], [7.985, 4.341, 13.104], [5.106, 0.025, 13.106], [8.015, 0.03, 13.098], [5.076, 4.336, 13.095], [2.132, 4.313, 13.13], [2.217, 0.049, 13.14], [6.546, 6.554, 13.743], [0.704, 6.557, 13.727], [3.647, 6.548, 13.727], [6.544, 2.18, 13.826], [3.662, 2.162, 13.83], [0.685, 2.199, 13.831], [6.546, 8.745, 15.4], [6.543, 4.37, 15.394], [0.703, 4.41, 15.4], [0.734, 8.722, 15.395], [3.647, 8.708, 15.408], [3.617, 4.392, 15.385], [2.178, 6.556, 16.048], [7.996, 6.569, 16.041], [5.093, 6.543, 16.041], [5.078, 2.196, 16.113], [8.015, 2.177, 16.114], [2.175, 2.188, 16.116], [5.085, 4.382, 17.726], [5.091, 8.727, 17.726], [2.174, 4.365, 17.73], [2.175, 8.748, 17.744], [8.001, 4.384, 17.716], [8.002, 8.728, 17.735], [3.635, 6.574, 18.43], [3.638, 2.173, 18.449], [0.719, 6.56, 18.425], [0.713, 2.184, 18.449], [6.543, 6.56, 18.437], [6.543, 2.185, 18.456], [3.624, 4.381, 20.052], [3.634, 8.726, 20.082], [0.71, 4.384, 20.058], [0.72, 8.727, 20.079], [6.543, 4.367, 20.047], [6.55, 8.74, 20.075], [2.171, 6.544, 20.785], [2.174, 2.202, 20.762], [8.007, 6.559, 20.786], [8.003, 2.185, 20.764], [5.082, 6.559, 20.794], [5.088, 2.186, 20.765]]}}, {"contact_face": "(0001)", "contact_strains_percent": [0.2, -3.6], "area_angstrom2": 95.5, "formula": "Al44Re89Sb38", "electron_barrier_eV": 1.17, "hole_barrier_eV": 0.4, "interface_energy_J_per_m2": 1.54, "rough_electron_barriers_at_the_semiconductors_upper_and_lower_faces_from_the_field_in_its_middle_eV": [1.03, 1.31], "k_mesh": [4, 4, 1], "largest_force_eV_per_angstrom": 0.085, "relaxation_settled": true, "thickest_mixed_layer_angstrom": 0.1, "contact_atoms": 89, "contact_atoms_over_3.6_angstrom_from_the_semiconductors": 57, "structure_from_the_learned_potential": {"lattice_angstrom": [[4.37, 8.74, 0.0], [-8.74, 4.37, 0.0], [2.431, -3.445, 36.968]], "species": ["Re", "Re", "Re", "Re", "Re", "Re", "Re", "Re", "Re", "Re", "Re", "Re", "Re", "Re", "Re", "Re", "Re", "Re", "Re", "Re", "Re", "Re", "Re", "Al", "Re", "Re", "Re", "Re", "Re", "Re", "Al", "Al", "Al", "Al", "Al", "Al", "Sb", "Sb", "Sb", "Sb", "Sb", "Al", "Al", "Al", "Al", "Al", "Sb", "Sb", "Sb", "Sb", "Sb", "Al", "Al", "Al", "Al", "Al", "Sb", "Sb", "Sb", "Sb", "Sb", "Al", "Al", "Al", "Al", "Al", "Sb", "Sb", "Sb", "Sb", "Sb", "Al", "Al", "Al", "Al", "Al", "Sb", "Sb", "Sb", "Sb", "Sb", "Al", "Al", "Al", "Al", "Al", "Sb", "Sb", "Sb", "Sb", "Sb", "Al", "Al", "Al", "Al", "Al", "Sb", "Sb", "Sb", "Sb", "Sb", "Al", "Sb", "Sb", "Al", "Sb", "Al", "Al", "Al", "Al", "Al", "Re", "Re", "Re", "Re", "Re", "Re", "Re", "Re", "Re", "Re", "Re", "Re", "Re", "Re", "Re", "Re", "Re", "Re", "Re", "Re", "Re", "Re", "Re", "Re", "Re", "Re", "Re", "Re", "Re", "Re", "Re", "Re", "Re", "Re", "Re", "Re", "Re", "Re", "Re", "Re", "Re", "Re", "Re", "Re", "Re", "Re", "Re", "Re", "Re", "Re", "Re", "Re", "Re", "Re", "Re", "Re", "Re", "Re", "Re", "Re"], "cartesian_positions_angstrom": [[-4.519, 3.088, -15.226], [-6.545, 4.811, -15.238], [-3.904, 5.716, -15.178], [-2.786, 10.96, -15.157], [3.913, 8.319, -15.157], [-5.991, 7.439, -15.154], [-5.391, 10.081, -15.131], [0.728, 4.827, -15.122], [-3.345, 8.328, -15.123], [-2.466, 1.35, -15.121], [-1.879, 3.948, -15.118], [1.281, 7.462, -15.111], [0.143, 2.205, -15.11], [-1.316, 6.598, -15.077], [-0.746, 9.204, -15.069], [-4.947, 8.558, -13.01], [-8.018, 5.057, -13.021], [2.392, 8.6, -12.987], [-5.486, 5.895, -13.01], [-0.839, 5.095, -12.981], [0.389, 10.356, -12.979], [-3.429, 4.15, -12.983], [1.819, 5.982, -12.971], [-6.003, 3.303, -12.939], [-4.319, 11.229, -12.878], [-2.323, 9.474, -12.886], [-2.911, 6.833, -12.864], [1.24, 3.354, -12.866], [-1.357, 2.442, -12.81], [-0.237, 7.725, -12.774], [-0.726, 9.44, -10.764], [-4.111, 5.354, -10.776], [-0.672, 0.533, -10.778], [-3.66, 8.337, -10.717], [-6.325, 9.02, -10.72], [-0.331, 3.791, -10.705], [-6.841, 6.094, -10.622], [1.64, 7.419, -10.562], [-3.075, 2.728, -10.554], [-1.42, 6.415, -10.526], [-3.003, 11.01, -10.467], [-8.036, 4.417, -8.47], [-0.036, 8.687, -8.42], [-5.244, 4.373, -8.469], [0.862, 4.303, -8.392], [-5.001, 8.723, -8.337], [-4.378, 2.212, -6.964], [-4.407, 6.505, -6.97], [-4.391, 10.962, -6.973], [0.049, 2.183, -6.951], [0.023, 6.469, -6.954], [2.185, 6.555, -5.408], [-2.185, 2.185, -5.408], [-2.185, 6.555, -5.408], [-2.185, 10.925, -5.408], [-6.555, 6.555, -5.408], [2.185, 8.74, -3.863], [-2.185, 4.37, -3.863], [-2.185, 8.74, -3.863], [-6.555, 4.37, -3.863], [2.185, 4.37, -3.863], [-4.37, 8.74, -2.318], [0.0, 0.0, -2.318], [0.0, 4.37, -2.318], [0.0, 8.74, -2.318], [-4.37, 4.37, -2.318], [-4.37, 10.925, -0.772], [0.0, 2.185, -0.772], [0.0, 6.555, -0.772], [-4.37, 2.185, -0.772], [-4.37, 6.555, -0.772], [-2.185, 6.555, 0.772], [-2.185, 10.925, 0.772], [-6.555, 6.555, 0.772], [2.185, 6.555, 0.772], [-2.185, 2.185, 0.772], [-2.185, 8.74, 2.318], [-6.555, 4.37, 2.318], [2.185, 4.37, 2.318], [2.185, 8.74, 2.318], [-2.185, 4.37, 2.318], [0.0, 4.37, 3.863], [0.0, 8.74, 3.863], [-4.37, 4.37, 3.863], [-4.37, 8.74, 3.863], [-4.37, 13.11, 3.863], [0.0, 6.555, 5.408], [-4.37, 2.185, 5.408], [-4.37, 6.555, 5.408], [-4.37, 10.925, 5.408], [0.0, 2.185, 5.408], [-6.548, 6.505, 7.005], [2.175, 6.605, 6.927], [-2.182, 2.144, 6.991], [-2.19, 6.588, 7.008], [-2.174, 11.032, 6.897], [-2.81, 4.333, 8.338], [2.069, 4.438, 8.399], [-1.714, 8.914, 8.466], [-6.662, 4.274, 8.627], [2.313, 8.689, 8.618], [-4.45, 12.508, 10.401], [0.171, 5.865, 10.511], [-4.633, 6.898, 10.562], [0.49, 8.922, 10.531], [0.179, 2.171, 10.567], [-4.911, 3.912, 10.661], [-5.578, 9.66, 10.681], [-2.535, 10.524, 10.704], [-2.049, 3.906, 10.775], [-2.063, 7.788, 10.817], [-4.417, 11.016, 12.625], [-8.223, 4.913, 12.782], [0.236, 10.2, 12.767], [-0.331, 7.557, 12.778], [-5.609, 5.726, 12.81], [-1.502, 2.274, 12.812], [1.678, 5.766, 12.815], [-6.185, 3.158, 12.85], [-3.54, 4.034, 12.889], [-5.02, 8.373, 12.89], [2.285, 8.399, 12.882], [-2.985, 6.616, 12.902], [-0.914, 4.926, 12.901], [1.137, 3.159, 12.942], [-2.394, 9.263, 12.959], [2.786, 6.916, 14.983], [-1.01, 0.808, 14.99], [0.724, 8.678, 14.998], [-3.379, 12.138, 15.007], [-7.136, 6.027, 15.018], [-4.528, 6.902, 15.033], [-0.442, 3.419, 15.029], [0.164, 6.055, 15.028], [-3.946, 9.55, 15.051], [-3.056, 2.535, 15.052], [-1.295, 10.412, 15.05], [-5.103, 4.288, 15.065], [-1.885, 7.777, 15.065], [-2.467, 5.163, 15.092], [-6.549, 8.67, 15.086], [-5.591, 5.76, 17.333], [-6.181, 3.136, 17.29], [-2.388, 9.256, 17.298], [-2.971, 6.632, 17.331], [1.118, 3.134, 17.306], [-8.207, 4.886, 17.289], [-4.427, 11.007, 17.33], [-4.998, 8.38, 17.32], [-0.913, 4.89, 17.326], [-1.503, 2.263, 17.313], [2.288, 8.381, 17.256], [1.702, 5.772, 17.312], [-3.55, 4.009, 17.316], [0.238, 10.128, 17.305], [-0.341, 7.504, 17.304], [-4.518, 6.911, 19.581], [-5.103, 4.286, 19.558], [-1.316, 10.415, 19.558], [-1.888, 7.785, 19.554], [-6.559, 8.662, 19.562], [-7.141, 6.044, 19.59], [-3.344, 12.158, 19.551], [-3.937, 9.533, 19.57], [0.151, 6.04, 19.591], [-0.424, 3.422, 19.556], [-1.006, 0.785, 19.55], [2.772, 6.901, 19.576], [-2.47, 5.163, 19.571], [-3.05, 2.543, 19.549], [0.735, 8.651, 19.495]]}, "structure_relaxed_in_r2scan": {"lattice_angstrom": [[4.37, 8.74, 0.0], [-8.74, 4.37, 0.0], [2.445, -3.376, 37.025]], "species": ["Re", "Re", "Re", "Re", "Re", "Re", "Re", "Re", "Re", "Re", "Re", "Re", "Re", "Re", "Re", "Re", "Re", "Re", "Re", "Re", "Re", "Re", "Re", "Al", "Re", "Re", "Re", "Re", "Re", "Re", "Al", "Al", "Al", "Al", "Al", "Al", "Sb", "Sb", "Sb", "Sb", "Sb", "Al", "Al", "Al", "Al", "Al", "Sb", "Sb", "Sb", "Sb", "Sb", "Al", "Al", "Al", "Al", "Al", "Sb", "Sb", "Sb", "Sb", "Sb", "Al", "Al", "Al", "Al", "Al", "Sb", "Sb", "Sb", "Sb", "Sb", "Al", "Al", "Al", "Al", "Al", "Sb", "Sb", "Sb", "Sb", "Sb", "Al", "Al", "Al", "Al", "Al", "Sb", "Sb", "Sb", "Sb", "Sb", "Al", "Al", "Al", "Al", "Al", "Sb", "Sb", "Sb", "Sb", "Sb", "Al", "Sb", "Sb", "Al", "Sb", "Al", "Al", "Al", "Al", "Al", "Re", "Re", "Re", "Re", "Re", "Re", "Re", "Re", "Re", "Re", "Re", "Re", "Re", "Re", "Re", "Re", "Re", "Re", "Re", "Re", "Re", "Re", "Re", "Re", "Re", "Re", "Re", "Re", "Re", "Re", "Re", "Re", "Re", "Re", "Re", "Re", "Re", "Re", "Re", "Re", "Re", "Re", "Re", "Re", "Re", "Re", "Re", "Re", "Re", "Re", "Re", "Re", "Re", "Re", "Re", "Re", "Re", "Re", "Re", "Re"], "cartesian_positions_angstrom": [[-4.531, 3.033, -15.214], [-6.548, 4.714, -15.237], [-3.89, 5.66, -15.207], [-2.782, 10.892, -15.169], [3.893, 8.254, -15.144], [-5.983, 7.372, -15.159], [-5.41, 10.005, -15.156], [0.729, 4.753, -15.153], [-3.374, 8.276, -15.137], [-2.467, 1.292, -15.167], [-1.877, 3.883, -15.143], [1.275, 7.406, -15.101], [0.152, 2.133, -15.126], [-1.312, 6.544, -15.124], [-0.746, 9.131, -15.106], [-4.967, 8.498, -13.032], [-8.053, 5.026, -13.059], [2.38, 8.543, -13.008], [-5.495, 5.846, -13.082], [-0.836, 5.06, -13.063], [0.372, 10.299, -13.041], [-3.438, 4.105, -13.053], [1.801, 5.926, -13.021], [-6.028, 3.261, -12.87], [-4.32, 11.143, -12.974], [-2.328, 9.404, -12.954], [-2.9, 6.789, -12.986], [1.214, 3.305, -12.932], [-1.364, 2.397, -12.925], [-0.251, 7.66, -12.782], [-0.694, 9.324, -10.761], [-4.143, 5.241, -10.803], [-0.458, 0.018, -10.808], [-3.707, 8.27, -10.791], [-6.386, 8.942, -10.768], [-0.326, 3.771, -10.782], [-6.876, 6.051, -10.69], [1.571, 7.37, -10.571], [-2.981, 2.638, -10.644], [-1.507, 6.366, -10.555], [-2.981, 10.883, -10.469], [-7.993, 4.389, -8.389], [-0.133, 8.748, -8.366], [-5.259, 4.424, -8.422], [0.794, 4.339, -8.453], [-5.005, 8.76, -8.407], [-4.378, 2.273, -6.948], [-4.394, 6.563, -6.985], [-4.384, 10.943, -6.95], [0.042, 2.206, -6.972], [0.025, 6.491, -6.962], [2.185, 6.555, -5.408], [-2.185, 2.185, -5.408], [-2.185, 6.555, -5.408], [-2.185, 10.925, -5.408], [-6.555, 6.555, -5.408], [2.185, 8.74, -3.863], [-2.185, 4.37, -3.863], [-2.185, 8.74, -3.863], [-6.555, 4.37, -3.863], [2.185, 4.37, -3.863], [-4.37, 8.74, -2.318], [0.0, 0.0, -2.318], [0.0, 4.37, -2.318], [0.0, 8.74, -2.318], [-4.37, 4.37, -2.318], [-4.37, 10.925, -0.772], [0.0, 2.185, -0.772], [0.0, 6.555, -0.772], [-4.37, 2.185, -0.772], [-4.37, 6.555, -0.772], [-2.185, 6.555, 0.772], [-2.185, 10.925, 0.772], [-6.555, 6.555, 0.772], [2.185, 6.555, 0.772], [-2.185, 2.185, 0.772], [-2.185, 8.74, 2.318], [-6.555, 4.37, 2.318], [2.185, 4.37, 2.318], [2.185, 8.74, 2.318], [-2.185, 4.37, 2.318], [0.0, 4.37, 3.863], [0.0, 8.74, 3.863], [-4.37, 4.37, 3.863], [-4.37, 8.74, 3.863], [-4.37, 13.11, 3.863], [0.0, 6.555, 5.408], [-4.37, 2.185, 5.408], [-4.37, 6.555, 5.408], [-4.37, 10.925, 5.408], [0.0, 2.185, 5.408], [-6.557, 6.5, 7.01], [2.175, 6.615, 6.918], [-2.187, 2.138, 6.99], [-2.192, 6.569, 6.99], [-2.174, 10.992, 6.89], [-2.767, 4.336, 8.358], [2.089, 4.456, 8.392], [-1.719, 8.872, 8.441], [-6.67, 4.237, 8.593], [2.339, 8.687, 8.597], [-4.412, 12.505, 10.387], [0.209, 5.881, 10.539], [-4.632, 6.902, 10.578], [0.445, 8.866, 10.471], [0.145, 2.157, 10.581], [-4.919, 3.956, 10.656], [-5.587, 9.644, 10.704], [-2.484, 10.532, 10.729], [-2.042, 3.902, 10.8], [-2.107, 7.842, 10.841], [-4.403, 11.043, 12.609], [-8.22, 4.92, 12.838], [0.259, 10.177, 12.773], [-0.315, 7.582, 12.839], [-5.594, 5.735, 12.87], [-1.488, 2.278, 12.864], [1.694, 5.771, 12.864], [-6.158, 3.156, 12.89], [-3.532, 4.024, 12.902], [-5.002, 8.389, 12.927], [2.306, 8.391, 12.937], [-2.963, 6.621, 12.944], [-0.908, 4.937, 12.931], [1.15, 3.167, 12.922], [-2.395, 9.278, 12.968], [2.808, 6.921, 14.974], [-0.992, 0.824, 15.012], [0.745, 8.689, 15.018], [-3.358, 12.16, 14.986], [-7.131, 6.053, 15.007], [-4.514, 6.926, 15.03], [-0.43, 3.435, 15.019], [0.18, 6.071, 15.018], [-3.929, 9.581, 15.044], [-3.047, 2.551, 14.991], [-1.275, 10.423, 15.028], [-5.1, 4.308, 15.04], [-1.88, 7.789, 15.042], [-2.473, 5.167, 15.097], [-6.546, 8.684, 15.07], [-5.579, 5.778, 17.388], [-6.17, 3.151, 17.33], [-2.369, 9.271, 17.336], [-2.966, 6.652, 17.38], [1.129, 3.143, 17.353], [-8.19, 4.905, 17.338], [-4.417, 11.016, 17.41], [-4.99, 8.391, 17.342], [-0.901, 4.909, 17.348], [-1.502, 2.277, 17.369], [2.303, 8.386, 17.309], [1.707, 5.785, 17.356], [-3.543, 4.02, 17.353], [0.253, 10.148, 17.354], [-0.342, 7.506, 17.356], [-4.504, 6.921, 19.583], [-5.09, 4.294, 19.525], [-1.304, 10.411, 19.559], [-1.866, 7.791, 19.574], [-6.545, 8.662, 19.499], [-7.137, 6.04, 19.582], [-3.321, 12.164, 19.525], [-3.922, 9.525, 19.547], [0.162, 6.04, 19.604], [-0.425, 3.426, 19.54], [-1.01, 0.785, 19.546], [2.777, 6.908, 19.606], [-2.473, 5.162, 19.534], [-3.044, 2.537, 19.572], [0.754, 8.659, 19.433]]}}], "notes_on_the_results": {"notes": ["the search could add or remove atoms at the chemical potentials given, as if from a reservoir, and the interface energy includes what that gained; had the two crystals been their only source, with pure elements left over, the same cells would give 1.45 J/m², or less if those elements reacted in turn"]}, "run_times": ["structure search with the learned potential PET-MAD, 3 runs (142 to 222 atoms): 462 to 1,538 s each on 16 vCPUs (AMD EPYC, Intel Xeon).", "r²SCAN relaxation in our DFT code (222 atoms): 276 s on 60 vCPUs (Intel Xeon).", "r²SCAN single point in our DFT code (222 atoms): 764 s on 60 vCPUs (Intel Xeon).", "r²SCAN relaxation in our DFT code, 2 runs (142 to 171 atoms): 274 to 609 s each on 16 vCPUs (AMD EPYC).", "r²SCAN single point in our DFT code (142 atoms): 333 s on 16 vCPUs (AMD EPYC).", "r²SCAN single point in our DFT code (171 atoms): 230 s on 60 vCPUs (AMD EPYC)."]}